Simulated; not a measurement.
{"formula": "CsTmS2", "space_group": "R-3m", "property": "point defect", "of": {"defect": "N on S's site"}, "method": {"name": "r²SCAN+rVV10 supercell at one k-point, searched from several starting structures in PBEsol, corrected for its size, and set against HSE06's band edges", "program": "VASP 6.6.1, with our DFT code for the band edges and the permittivity, and pydefect 0.10.1 for the correction", "known_error": "Twenty-four acceptors' levels were 0.26 eV from measured ones on average, and mostly too deep; formation energies were 0.5 eV off for Schottky and Frenkel pairs, nearly all in halides, and a like calculation of neutral oxygen vacancies was 0.8 eV off."}, "notes": ["Charges from +3 to −1 were calculated, in a supercell of 48 atoms whose images lie 11.5 Å apart. There, at one mean-value k-point, away from Γ, VASP relaxed 17 defect structures with PBEsol, and then, with r²SCAN+rVV10, the best at each charge that the defect held. A relaxation stops, often at its first step in the second functional, once it is predicted to gain under 4 meV more in the first or 8 meV in the second, and that gain is counted. One that runs out of steps may have up to 50 meV left. The size correction (after Kumagai and Oba) uses a static permittivity of 8.8 to 12.7 by axis.", "N₂ is taken as no richer than at 1000 K and 1 bar, and all else is at 0 K.", "The remaining notes are on the crystal's structure and ground state.", "Tm is calculated as trivalent, with its 4f electrons held in the core, so their moment and levels are left out. Its PAW file is pslibrary's, regenerated with an added f projector that was set by agreement with VASP.", "Tm's empty 4f level may really lie below the conduction band, and narrow the gap.", "The gap in r²SCAN+rVV10 is usually too narrow, unless a real 4f level lies inside it."], "caution": "Some of these results are doubtful; see the notes after them.", "structure": {"cell": {"a": 3.995, "c": 23.999}, "sites": [["Cs", "3a", 0, 0, 0], ["Tm", "3b", 0, 0, 0.5], ["S", "6c", 0, 0, 0.2269]], "relaxed_in": "r²SCAN+rVV10", "starting_structure": "a calculated one from the Materials Project"}, "values": {"host_band_gap_eV": 3.0, "stable_charges": null, "transition_levels": [{"charges": "+2/+1", "above_valence_band_eV": null, "below_conduction_band_eV": null}, {"charges": "+1/0", "above_valence_band_eV": null, "below_conduction_band_eV": null}, {"charges": "0/-1", "above_valence_band_eV": 0.85, "below_conduction_band_eV": 2.15}], "formation_energy_with_fermi_level_at_valence_band_top_eV": {"+3": 1.54, "+2": 1.0, "+1": null, "0": 2.56, "-1": 3.41}, "formation_energy_with_fermi_level_in_mid_gap_eV": 1.91, "growth_for_these_energies": {"favours_the_defect": "most", "chemical_potentials_from_elements_at_0_K_eV": {"N": -1.03, "S": -2.25}, "in_equilibrium_with": ["N₂ gas at 1000 K and 1 bar", "solid Cs₂S from the Materials Project", "solid TmN from the Materials Project"]}, "unpaired_electrons": {"+2": 1, "+1": 0, "0": 1, "-1": 0}, "capture_of_a_carrier": {"charge_before": 0, "captures": "electron", "zero_phonon_line_eV": 2.15, "relaxation_energy_eV": 0.74, "mean_phonon_energy_meV": 23, "huang_rhys_factor": 32.2, "classical_barrier_to_nonradiative_capture_eV": 0.68, "emission_peak_if_radiative_eV": 1.42, "emission_width_at_300_K_eV": 0.47}}, "ground_state": {"method": "r²SCAN+rVV10", "program": "our DFT code", "energy_above_hull_meV_per_atom": 0, "magnetic_order_without_4f_moments": "none"}, "notes_on_the_results": {"notes": ["Aligned by the mean electrostatic potential, HSE06's valence-band top lies 0.37 eV below r²SCAN+rVV10's, and its conduction-band bottom 0.23 eV above r²SCAN+rVV10's, whose gap is 2.40 eV with the supercell's settings. The 4f electrons of Tm are held in the core, so any band edge, level or trapping that they would bring is left out. Unless it is said below, a deep level stays put while those edges move, so its depth changes by that edge's shift.", "At a charge of −1, it has 3 Tm at 2.19 Å, where S had 3 Tm at 2.72 Å and 3 Cs at 3.44 Å (of which 3 Cs are now 3.80 Å away), and lies 0.5 Å off the site. At a charge of 0, with one unpaired electron and 78% of the atoms' spin on one N, it has 3 Tm at 2.30 Å, where S had 3 Tm at 2.72 Å and 3 Cs at 3.44 Å (of which 3 Cs are now 3.90 to 3.95 Å away), and lies 0.6 Å off the site. At a charge of +2, with one unpaired electron and 65% of the atoms' spin on one N, it has 1 S at 1.70 Å and 2 Tm at 2.26 Å, where S had 3 Tm at 2.72 Å and 3 Cs at 3.44 Å (of which 3 Cs are now 4.16 to 5.11 Å away and 1 Tm is now 3.70 Å away), and lies 1.9 Å off the site.", "At a charge of 0 the defect can capture an electron from the conduction-band bottom, which frees 2.15 eV. The atoms then move, by 3.6 amu^½ Å in mass-weighted distance, and give 0.74 eV to phonons, so the emission peaks at 1.42 eV. Of that relaxation, 0.22 eV is the correction for the cell's size, mostly for the ions' polarisation beyond it. The motion and its forces are only those within the cell. By the forces that set off that motion, the phonons' mean energy is 23 meV, and so the Huang–Rhys factor is 32. That makes the band 0.31 eV wide at half its height in the cold, and 0.47 eV at 300 K. The two states' parabolas cross 0.68 eV up, which is the classical barrier to capture without light. Any error in HSE06's gap passes into these energies. Stiff modes rule the phonons' mean energy, so the Huang–Rhys factor is a lower bound. In our tests in GaN, this method's emission peaks were 0.15 to 0.9 eV too low.", "The closed shell at a charge of +1 came out unstable beside a stable open one, from whose structure it wasn't started. So a lower form or spin of it may have been missed, and its energy and levels aren't settled.", "These numbers aren't settled, and are only for information. The charges that came out stable are +2, 0 and −1. With the Fermi level at the valence-band top, the formation energy came out at 1.96 eV at a charge of +1. Counted from the valence-band top, the runs put the level (+2/0) at 0.78 eV.", "Its structure at a charge of +1 isn't described here, and may differ by bonds that are broken or made. Only the nearest neighbours are listed, so longer bonds may be left out. HSE06 often makes so wide a gap too narrow, by a few tenths of an eV or, in the widest, by over 2 eV, so levels may lie further from one edge or both than is given, and one just inside the true gap may be missed. The edges' error also passes into the formation energies of charged states, and of those with a shallow or localised carrier.", "Another form of this crystal is 2 meV per atom lower, so this one may be unstable to a distortion that this supercell can't hold."]}, "run_times": {"this_property": ["Our DFT code, r²SCAN single point, 2 runs (4 atoms): 5 s (100 k-points) and 6 s (392 k-points) on 4 vCPUs (AMD EPYC).", "Our DFT code, r²SCAN single point with band energies, 3 runs (4 atoms): from 6 s (100 k-points, bands at 13 k-points) to 7 s (100 k-points, bands at 60 k-points) on 4 vCPUs (AMD EPYC), summing to 19 s.", "Our DFT code, HSE06 single point with band energies (4 atoms, 100 k-points, bands at 1 k-point): 16 s on 16 vCPUs (AMD EPYC).", "Our DFT code, r²SCAN DFPT Γ-point phonons, permittivity and Born charges with their ground state (4 atoms, 100 k-points, 240-point k-mesh for the field's response in a reduced basis, 1,600-point k-mesh for the sum of the electric susceptibility): 3.3 min on 4 vCPUs (AMD EPYC).", "pydefect, finite-size charge corrections, 20 runs: 2 to 3 s each on 4 vCPUs, summing to 41 s.", "Its runs, timed or not, include those on the perfect crystal, and any on an element, but not those behind its hull of competing phases."]}}